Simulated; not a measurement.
{"formula": "La2AgAuSi2", "space_group": "P-6m2", "property": "Bader charges", "method": {"name": "r²SCAN, with Bader's analysis of the density", "program": "our DFT code", "known_error": "In our tests on over 100 crystals, our DFT code's and VASP's mean charges of an element differed by 0.01 e in the median, and by about 0.3 e at most, in perchlorates, where our DFT code's match a calculation with all the electrons."}, "notes": ["Sites are numbered by element in the order of the structure's list, and are given only where an element's atoms differ by 0.05 e or more.", "A Bader charge is not an oxidation state: in a salt it's usually smaller, and in an alloy it also counts how the atoms share the space.", "Our own script averages the atoms' charges, and gives any maximum of the density on a bond between two like atoms of a non-metal or metalloid to those atoms.", "Electrons between the atoms, as in an electride, count as an atom's unless the density has a maximum there.", "The values leave out spin–orbit coupling."], "structure": {"cell": {"a": 4.417, "c": 8.357}, "sites": [["La", "2g", 0, 0, 0.2508], ["Ag", "1c", "1/3", "2/3", 0], ["Au", "1f", "2/3", "1/3", 0.5], ["Si", "1d", "1/3", "2/3", 0.5], ["Si", "1e", "2/3", "1/3", 0]], "relaxed_in": "r²SCAN", "starting_structure": "a calculated one from the Open Quantum Materials Database"}, "values": {"mean_charges_e": {"La": 1.63, "Ag": -0.69, "Au": -1.23, "Si": -0.67}, "charges_of_unlike_sites_e": {"Si1": -0.45, "Si2": -0.89}, "mean_basin_volumes_Å3": {"La": 22.3, "Ag": 23.1, "Au": 26.6, "Si": 23.5}}, "ground_state": {"method": "r²SCAN", "program": "our DFT code", "energy_above_hull_meV_per_atom": 4, "magnetic_order": "none"}, "notes_on_the_results": {"notes": ["The remaining notes are on the crystal's structure and ground state.", "The crystal's relaxation began in space group P3m1 with 6 atoms in the primitive cell, and ended within 0.03 Å of the higher symmetry of space group P-6m2."]}, "run_times": {"this_property": ["Our DFT code, r²SCAN single point with Bader charges (6 atoms, 726 k-points): 24 s on 4 vCPUs (AMD EPYC)."]}}